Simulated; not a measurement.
{"formula": "Mg2Si", "space_group": "Fm-3m", "property": "point defect", "of": {"defect": "N on Si's site"}, "method": {"name": "r²SCAN supercell at one k-point, searched from several starting structures in PBEsol, corrected for its size, and set against HSE06's band edges, with the energies of the states that are stable or nearly so from a larger supercell of 108 atoms", "program": "VASP 6.6.1, with our DFT code for the band edges and the permittivity, and pydefect 0.10.1 for the correction", "known_error": "Twenty donors' levels were 0.15 eV from measured ones on average, but the seven deeper than 0.1 eV were 0.4 off and the worst 1.4; formation energies were 0.5 eV off for Schottky and Frenkel pairs, nearly all in halides, and a like calculation of neutral oxygen vacancies was 0.8 eV off; those tests had no larger supercell."}, "notes": ["Charges from +1 to −1 were calculated, in a supercell of 48 atoms whose images lie 11.0 Å apart. There, at one mean-value k-point, away from Γ, VASP relaxed nine defect structures with PBEsol, and then, with r²SCAN, the best at each charge that the defect held. A relaxation stops, often at its first step in the second functional, once it is predicted to gain under 4 meV more in the first or 8 meV in the second, and that gain is counted. One that runs out of steps may have up to 50 meV left. The size correction (after Kumagai and Oba) uses a static permittivity of 19.7.", "Aligned by the mean electrostatic potential, HSE06's valence-band top lies 0.18 eV below r²SCAN's, and its conduction-band bottom 0.06 eV below r²SCAN's, whose gap is 0.45 eV with the supercell's settings. Unless it is said below, a deep level stays put while those edges move, so its depth changes by that edge's shift.", "N₂ is taken as no richer than at 1000 K and 1 bar, and all else is at 0 K.", "Only the nearest neighbours are listed, so longer bonds may be left out."], "caution": "Some of these results are doubtful; see the notes after them.", "structure": {"cell": {"a": 6.338}, "sites": [["Mg", "8c", 0.25, 0.25, 0.25], ["Si", "4a", 0, 0, 0]], "relaxed_in": "r²SCAN", "starting_structure": "a measured one from the Crystallography Open Database"}, "values": {"host_band_gap_eV": 0.56, "stable_charges": [1, 0], "transition_levels": [{"charges": "+1/0", "above_valence_band_eV": 0.45, "below_conduction_band_eV": 0.11}], "formation_energy_with_fermi_level_at_valence_band_top_eV": {"+1": 2.3, "0": 2.75}, "formation_energy_with_fermi_level_in_mid_gap_eV": 2.58, "growth_for_these_energies": {"favours_the_defect": "most", "chemical_potentials_from_elements_at_0_K_eV": {"N": -2.43, "Si": -0.61}, "in_equilibrium_with": ["elemental Mg", "solid MgSiN₂ from the Materials Project"]}, "unpaired_electrons": {"+1": 0, "0": 1}}, "ground_state": {"method": "r²SCAN", "program": "our DFT code", "energy_above_hull_meV_per_atom": 0, "magnetic_order": "none"}, "notes_on_the_results": {"notes": ["With r²SCAN, VASP also relaxed the states that are stable or nearly so in a larger supercell, of 108 atoms whose images lie 14.2 Å apart, and corrected them likewise. That changed their energies by +0.09 eV at +1, +0.03 eV at 0 and −0.01 eV at −1. The results include those changes, while the structures and any other state's energy are the first cell's. Counting from the valence-band top, the first cell alone gave (+1/0) at 0.51 eV.", "At a charge of 0 the electron has a wide orbital made of the band's own states, so that electron's energy is counted from the conduction-band bottom, and moves with it from r²SCAN to HSE06.", "At a charge of +1, it has 4 Mg at 2.16 Å, where Si had 8 Mg at 2.74 Å, and lies 0.8 Å off the site. At a charge of 0, with one unpaired electron and 55% of the atoms' spin on one N, it has 4 Mg at 2.10 Å, where Si had 8 Mg at 2.74 Å, and lies 1.0 Å off the site.", "With the Fermi level at the valence-band top, the formation energy is 3.52 eV at a charge of −1. By these runs that charge is never stable, and in a larger cell the defect may not keep it.", "The remaining notes are on the crystal's structure and ground state.", "In r²SCAN, a gap as narrow as this crystal's is often half the real one, or less."]}, "run_times": {"this_property": ["Our DFT code, r²SCAN single point (3 atoms, 5×5×5 k-mesh): 4 s on 4 vCPUs (AMD EPYC).", "Our DFT code, HSE06 single point with band energies (3 atoms, 6×6×6 k-mesh, bands at 1 k-point): 7 s on 16 vCPUs (AMD EPYC).", "Our DFT code, r²SCAN single point with band energies (3 atoms, 7×7×7 k-mesh, bands at 4 k-points): 4 s on 4 vCPUs (AMD EPYC).", "Our DFT code, r²SCAN DFPT Γ-point phonons, permittivity and Born charges with their ground state (3 atoms, 6×6×6 k-mesh, 9×9×9 k-mesh for the density and further k-points of its own for the field's response): 16 s on 4 vCPUs (AMD EPYC).", "pydefect, finite-size charge corrections, 10 runs: 2 to 3 s each on 4 vCPUs (AMD EPYC), summing to 26 s.", "Its runs, timed or not, include those on the perfect crystal, and any on an element, but not those behind its hull of competing phases."]}}